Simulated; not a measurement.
{"formula": "Ba2Bi2O2S3", "space_group": "C2/m", "property": "phonon spectrum", "method": {"name": "harmonic phonons by finite displacements in r²SCAN+rVV10", "program": "The DFT code for the forces and phonopy 4.13 for the interpolation, with our own scripts for the force constants and sums", "known_error": "In our tests of r²SCAN on insulators without moments, the highest optical frequency at Γ, without any longitudinal shift, was typically 1.3% from the measured one (91 crystals) and the entropy at 298 K 1.2% (62), with nine in ten within about 6 and 4%, but one soft polar mode was 30% too low."}, "notes": ["The force constants are from frozen waves at 6 distinct wavevectors, on a superlattice that is at least 8 Å across.", "The LO–TO splitting is from Born charges and ε∞ found by perturbation theory with r²SCAN.", "The optical frequencies at Γ are without the shift of the longitudinal modes.", "On a superlattice under 10 Å across the displacements may be off by 5% or more, since it has few of the long waves on which they rest.", "The sums over the modes are given whether or not the crystal survives to each temperature, and leave out anharmonicity and thermal expansion.", "An instability between the calculated wavevectors could be missed, as could a weak one to a uniform strain.", "The Debye temperature is that of a Debye spectrum with the same mean frequency, and can lie far from the usual one, which rests on the sound waves.", "The dispersion's lines are in the reciprocal axes of the conventional cell, and run from Γ up to the wave that doubles the primitive cell. A point with * is interpolated, which is least sure for the lowest branches, and can make a real mode imaginary. At ζ = 0 the longitudinal modes have their shift for that direction. On a superlattice under 10 Å across, a low mode with * can be off by half or more, as one was in our test of HfVGe.", "Wavevectors q are in the reciprocal axes of the conventional cell.", "The vibrations are calculated without spin–orbit coupling, which can shift them with such heavy atoms.", "The remaining notes are on the crystal's structure and ground state.", "Without spin–orbit coupling, the gap in r²SCAN+rVV10 of a compound of Pb, Bi or Po can be far wider than the real one, as it is in PbTe and Bi₂Te₃.", "With spin–orbit coupling a gap in r²SCAN+rVV10 is usually too narrow, so it needn't be nearer the real one than the gap without."], "values": {"has_imaginary_modes": false, "highest_frequency_cm-1": 592, "optical_frequencies_at_gamma_cm-1": [47, 48, 71, 78, 79, 80, 103, 105, 112, 124, 139, 144, 162, 167, 185, 215, 240, 248, 288, 292, 301, 320, 528, 569], "highest_longitudinal_frequency_at_gamma_cm-1": 592, "frequencies_at_zone_boundary_cm-1": {"q = (0, 0, 1/2)": [28, 37, 39, 42, 60, 62, 68, 75, 95, 100, 106, 121, 127, 139, 143, 162, 169, 215, 229, 236, 256, 288, 290, 300, 336, 562, 576], "q = (1, 0, 1/2)": [29, 35, 47, 59, 59, 65, 67, 73, 80, 87, 108, 111, 122, 137, 157, 174, 174, 205, 213, 254, 255, 288, 293, 301, 333, 557, 574], "q = (1, 0, 0)": [34, 34, 41, 53, 65, 67, 74, 79, 94, 94, 99, 107, 119, 138, 153, 170, 172, 187, 214, 246, 267, 288, 292, 300, 345, 545, 575], "q = (1/2, 1/2, 0)": [40, 54, 63, 70, 72, 85, 86, 92, 95, 103, 121, 126, 130, 143, 143, 158, 188, 190, 209, 224, 243, 281, 282, 339, 345, 530, 532], "q = (1/2, 1/2, 1/2)": [44, 54, 61, 65, 75, 84, 87, 90, 96, 110, 111, 125, 127, 140, 148, 152, 180, 204, 212, 217, 246, 282, 282, 341, 342, 532, 533]}, "dispersion_cm-1": {"(ζ, 0, 0)": {"ζ = 0": [0, 0, 0, 47, 48, 71, 78, 79, 84, 103, 108, 112, 124, 144, 144, 167, 169, 215, 240, 248, 263, 287, 291, 301, 353, 528, 569], "ζ = 1/2*": [20, 26, 44, 53, 57, 62, 71, 71, 82, 95, 107, 115, 122, 140, 152, 170, 173, 209, 214, 250, 267, 288, 291, 300, 350, 535, 573], "ζ = 1": [34, 34, 41, 53, 65, 67, 74, 79, 94, 94, 99, 107, 119, 138, 153, 170, 172, 187, 214, 246, 267, 288, 292, 300, 345, 545, 575]}, "(0, ζ, 0)": {"ζ = 0": [0, 0, 0, 47, 67, 71, 78, 79, 80, 105, 112, 124, 139, 144, 162, 167, 185, 214, 237, 240, 248, 291, 301, 320, 337, 528, 569], "ζ = 1/2*": [44, 52, 62, 70, 78, 82, 86, 89, 92, 112, 112, 130, 133, 141, 145, 151, 178, 202, 215, 216, 246, 281, 282, 339, 346, 529, 534], "ζ = 1": [34, 34, 41, 53, 65, 67, 74, 79, 94, 94, 99, 107, 119, 138, 153, 170, 172, 187, 214, 246, 267, 288, 292, 300, 345, 545, 575]}, "(0, 0, ζ)": {"ζ = 0": [0, 0, 0, 47, 48, 71, 78, 79, 86, 103, 112, 124, 124, 140, 144, 162, 167, 215, 230, 240, 255, 287, 291, 301, 333, 569, 569], "ζ = 1/4*": [18, 21, 37, 41, 54, 59, 76, 79, 94, 102, 107, 122, 126, 139, 144, 162, 168, 215, 230, 238, 255, 288, 291, 301, 335, 564, 574], "ζ = 1/2": [28, 37, 39, 42, 60, 62, 68, 75, 95, 100, 106, 121, 127, 139, 143, 162, 169, 215, 229, 236, 256, 288, 290, 300, 336, 562, 576]}}, "density_of_states": {"bin_width_cm-1": 40, "percent_of_modes": [2, 21, 19, 13, 10, 10, 3, 8, 6, 0, 0, 0, 0, 6, 2]}, "mean_frequency_cm-1": 183, "mean_frequency_by_element_cm-1": {"Ba": 100, "Bi": 88, "O": 369, "S": 178}, "debye_temperature_of_the_mean_frequency_K": 351, "widest_gap_cm-1": 172, "branch_groups": [{"branches": 21, "range_cm-1": [0, 267], "kinetic_energy_percent": {"S": 41, "Ba": 28, "Bi": 28}}, {"branches": 4, "range_cm-1": [279, 353], "kinetic_energy_percent": {"O": 90}}, {"branches": 2, "range_cm-1": [525, 592], "kinetic_energy_percent": {"O": 94}}], "zero_point_energy_meV_per_atom": 34.0, "vibrational_free_energy_meV_per_atom": {"50 K": 33, "100 K": 28, "200 K": 7, "298 K": -25, "600 K": -164, "1000 K": -408}, "vibrational_entropy_J_per_K_mol_atoms": {"50 K": 5.3, "100 K": 13.7, "200 K": 26.6, "298 K": 35.4, "600 K": 52.0, "1000 K": 64.5}, "isochoric_heat_capacity_J_per_K_mol_atoms": {"50 K": 8.8, "100 K": 15.6, "200 K": 21.0, "298 K": 22.9, "600 K": 24.4, "1000 K": 24.7}, "isochoric_specific_heat_at_298_K_J_per_g_K": 0.251, "mean_on_site_force_constant_N_per_m": {"Ba": 96, "Bi": 160, "O": 144, "S": 66}, "rms_displacement_along_one_axis_at_298_K_Å": {"Ba": 0.098, "Bi": 0.101, "O": 0.103, "S": 0.114}, "rms_displacement_along_one_axis_at_0_K_Å": {"Ba": 0.038, "Bi": 0.035, "O": 0.06, "S": 0.059}, "rms_displacement_by_axis_at_298_K_Å": {"Ba": {"a": 0.096, "b": 0.095, "c": 0.107}, "Bi": {"a": 0.106, "b": 0.101, "c": 0.095}, "O": {"a": 0.106, "b": 0.101, "c": 0.1}, "S": {"a": 0.111, "b": 0.102, "c": 0.138}}}, "structure": {"cell": {"a": 13.59, "b": 4.06, "c": 9.697, "beta": 124.8}, "sites": [["Ba", "4i", 0.0911, 0, 0.3905], ["Bi", "4i", 0.3139, 0, 0.8697], ["O", "4i", 0.3147, 0, 0.6573], ["S", "2a", 0, 0, 0], ["S", "4i", 0.3581, 0, 0.2723]], "relaxed_in": "r²SCAN+rVV10", "starting_structure": "a calculated one, made by putting other elements into a structure from the Materials Project or the Crystallography Open Database and relaxing it with the learned potential PET-OMat"}, "ground_state": {"method": "r²SCAN+rVV10", "program": "dft", "energy_above_hull_meV_per_atom": 0, "magnetic_order": "none"}, "notes_on_the_results": {"notes": ["The zone's boundary is listed only where a wave doubles the cell. The softest mode there has 89% of its kinetic energy on Bi, and moves the atoms mostly along b. Bi moves furthest."]}, "run_times": {"this_property": ["r²SCAN+rVV10 single point, 81 runs: from 6 s (9 atoms, 128 k-points) to 20 s (18 atoms, 64 k-points) on 16 vCPUs (AMD EPYC), summing to 20 min.", "r²SCAN DFPT permittivity and Born charges with their ground state (9 atoms, 81 k-points, further k-points of its own for the field's response): 31 s on 16 vCPUs (AMD EPYC).", "phonopy, phonon spectrum and thermal properties from given force constants (9 atoms): 3 s on 4 vCPUs (AMD EPYC).", "phonopy, phonon density of states from given force constants (9 atoms): 2 s on 4 vCPUs (AMD EPYC).", "phonopy, phonon dispersion from given force constants (9 atoms): 2 s on 4 vCPUs (AMD EPYC).", "Together these used 5.4 vCPU-hours."]}}